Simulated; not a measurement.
{"formula": "BaMg2Bi2", "space_group": "P-3m1", "property": "surface energy and band edges", "of": {"face": "(0 0 0 1)", "termination": "half a plane of Ba, with Bi at 2.18 Å beneath it as cut"}, "method": {"name": "r²SCAN+rVV10 on a slab, with HSE06 for the band edges that are marked so", "program": "dft", "known_error": "In our tests on ten faces, ionisation energies were on average 0.4 eV off in HSE06 and 0.8 in r²SCAN, and up to 1.1 and 1.7 too low (MgO), and seven faces' affinities 0.3 and 0.4 eV off on average, and up to 0.9 and 1.2; the surface energy is untested."}, "notes": ["The band edges are the crystal's own, and leave out the face's states in the gap.", "The cut leaves half of one plane on each side, and a face that ends in a whole plane can have very different values.", "The cut breaks 14.6 Ba–Bi (3.56 Å) bonds per nm², for the two new faces together.", "The slab is bare and stoichiometric. A learned potential (PET-OMat) chose its cut and starting positions, from which r²SCAN+rVV10 relaxed it, with its middle held. A reconstruction may have been missed.", "The remaining notes are on the crystal's structure and ground state.", "The ground state's two gaps alone don't show whether spin–orbit coupling has inverted the bands.", "Without spin–orbit coupling, the gap in r²SCAN+rVV10 of a compound of Pb, Bi or Po can be far wider than the real one, as it is in PbTe and Bi₂Te₃.", "With spin–orbit coupling a gap in r²SCAN+rVV10 is usually too narrow, unless the bands are inverted, so it needn't be nearer the real one than the gap without."], "caution": "Some of these results are doubtful; see the notes after them.", "values": {"surface_energy_J_per_m2": 0.81, "ionisation_energy_eV": 1.72, "electron_affinity_eV": 0.67, "ionisation_energy_hse06_eV": 1.76, "electron_affinity_hse06_eV": 0.64, "gap_at_face_eV": 0.57, "empty_surface_states_below_conduction_bottom_eV": 0.49, "tensile_surface_stress_averaged_over_directions_N_per_m": -0.1, "outer_atoms_move_out_from_slab_middle_A": {"Ba": -0.49}}, "structure": {"cell": {"a": 4.864, "c": 8.247}, "sites": [["Ba", "1a", 0, 0, 0], ["Mg", "2d", "1/3", "2/3", 0.3778], ["Bi", "2d", "1/3", "2/3", 0.7357]], "relaxed_in": "r²SCAN+rVV10", "starting_structure": "a measured one from the Crystallography Open Database", "slab": {"atoms": 30, "thickness_A": 24.7, "surface_cell": {"a": 4.86, "b": 8.42, "gamma": 90.0}}}, "ground_state": {"method": "r²SCAN+rVV10", "program": "dft", "energy_above_hull_meV_per_atom": 0, "magnetic_order": "none"}, "notes_on_the_results": {"notes": ["The ionisation energy lies outside the usual range, so it may be wrong.", "The lowest of the face's empty states lies only 1.15 eV under the vacuum level, and so may reach well outside the face.", "The values leave out spin–orbit coupling, which takes the crystal's gap from 1.06 to 0.47 eV, and can move both band edges. If it inverts the bands, the real face may have states that cross the gap.", "Another cut of this face gives 0.63 J/m²."]}, "run_times": {"this_property": ["The learned potential PET-OMat, first guess at the structure, which DFT may not use (5 atoms): 9 s on 4 vCPUs (Intel Xeon).", "The learned potential PET-OMat, screening and relaxations of candidate slabs, 3 runs (at most 128 atoms): from 22 s (1 face) to 2.8 min (12 faces) on 16 vCPUs (AMD EPYC), summing to 3.6 min.", "r²SCAN+rVV10 relaxation in a fixed cell, 7 runs (cell with vacuum): from 8 s (15 atoms, 16 k-points, 2 steps) to 81 s (60 atoms, 4 k-points, 6 steps) on 16 vCPUs (AMD EPYC), summing to 4.1 min.", "r²SCAN+rVV10 relaxation in a fixed cell (10 atoms, 16 k-points, cell with vacuum, 4 steps): 11 s on 4 vCPUs (AMD EPYC).", "r²SCAN+rVV10 single point, 8 runs: from 8 s (10 atoms, 120 k-points) to 67 s (60 atoms, 9 k-points, cell with vacuum) on 16 vCPUs (AMD EPYC), summing to 3.2 min.", "r²SCAN+rVV10 single point, 8 runs: from 8 s (5 atoms, 75 k-points) to 28 s (20 atoms, 8 k-points, cell with vacuum) on 4 vCPUs (AMD EPYC), summing to 1.9 min.", "r²SCAN+rVV10 single point with band energies, 4 runs (cell with vacuum): from 9 s (15 atoms, 25 k-points, bands at 12 k-points) to 1.7 min (60 atoms, 9 k-points, bands at 14 k-points) on 16 vCPUs (AMD EPYC), summing to 3.5 min.", "r²SCAN+rVV10 single point with band energies, 2 runs (5 atoms, bands at 1 k-point): 5 s (75 k-points) and 12 s (144 k-points) on 4 vCPUs (AMD EPYC).", "HSE06 single point with band energies (5 atoms, 144 k-points, bands at 2 k-points): 22 s on 16 vCPUs (AMD EPYC).", "HSE06 single point, 4 runs (cell with vacuum): from 31 s (10 atoms, 9 k-points) to 35 min (40 atoms, 4 k-points) on 16 vCPUs (AMD EPYC), summing to 55 min.", "Together these used 19 vCPU-hours.", "These runs were for 4 cuts of its faces together."]}}